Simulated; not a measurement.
{"what": "The passage of one F atom through monolayer 1H-MoS₂ with two S vacancies, one in each face and as close as they can be.", "series": ["Non-metal atoms through monolayer 1H-MoS₂ with two S vacancies, one in each face and as close as they can be (the atom changes)", "F atoms through openings in monolayer 1H-MoS₂ (the opening changes)", "F atoms through sheets with two chalcogen vacancies, one in each face and as close as they can be (the sheet changes)"], "method": "Plane-wave PAW DFT in VASP 6.6.1, with Gaussian smearing of 0.01 eV, and a correction of the energy for the cell's dipole. Structures, and every value that names no other method, are from r²SCAN+rVV10 on Γ alone, at its own lattice constant. Structures, paths and vibrations are on quicker settings (450 eV, coarser grids and softer datasets), and the values under energies are single points at 500 eV. At each minimum and top the next lower total moment was tried too. So was the next higher, if the free guest and the empty sheet have that much, if moments were opposed, or if the gap for turning a spin was under 1.2 eV. Where a low-lying state had two or more unpaired electrons on separate atoms, one start with those opposed was tried as well. The values of HSE06+D3(BJ), rev-vdW-DF2, RPBE+D3(0) are single points at those structures, from r²SCAN+rVV10's lowest spin state and any of another total within 0.4 eV, and not their own minima or saddles. D3 is added by the library dftd3, with no three-body term. Each value under energies includes the change that r²SCAN+rVV10 gave on a shifted 2×2 k-mesh. The periodic cell is neutral, with one guest, and the sheet free-standing, with no substrate or field. Spin is collinear, with no spin–orbit coupling. Energies are static, with no zero-point or thermal terms, except where they say so.", "search": "The learned potential PET-MAD-S 1.6 proposed the structures: it dropped the atom on up to ten spots of each face (or of one, where they're alike) and put it at 16 random places in the sheet, all within 2.4 Å of the defect's middle, and relaxed 5 ways through, of which 1 had its minima relaxed in DFT. The minima and tops given here were then relaxed in r²SCAN+rVV10, with every atom free and the cell fixed, by our own optimiser. A hop's images were roughly relaxed across it, each with a spring to its proposed place, and its saddle was then converged with no spring. A saddle's order was tested only in the guest's own vibrations. The atom was also dropped into the widest channel in r²SCAN+rVV10 itself, and straight over the potential's best landing if that lay within the sheet and no other drop had reached it. The path is the lowest over all those hops, which may be joined through copies by symmetry. Hops that looked far lower than the highest weren't climbed. No path was tried on which the atom stays behind in place of one of the sheet's, or carries one away, so a lower route may exist.", "lab_check": "This kind missed its only measured barrier: r²SCAN+rVV10 gives 4.2 eV for H through flat graphene, four times the 1.0 eV that one lab infers for it (Sun et al., arXiv:1912.09220), perhaps of another process. H's binding to graphene is within 3% of a value inferred from its lifetime on graphite, and Si's bond in graphene's vacancy within 4% of its imaged length. Six of seven observed sites or moments are right. The exception is H on h-BN, which is seen on B in a thin film, and here rests unbonded. Nothing is checked for the chalcogenides, or for a barrier at a defect.", "known_errors": "The search can miss a lower path or minimum. Two random cases that were searched again, harder and from another seed, gave the same within 1 meV, which is too few to say how often. The cell's size is still untested for atoms. The other functionals are at the main one's lattice constant, so part of their spread is strain. In graphene and h-BN, RPBE gains about 0.8 eV for each Å by which the sheet's bonds lengthen in all, which can be most of a low barrier, and rev-vdW-DF2 a third of that. ", "definitions": "A minimum counts if the guest has pulled none of the sheet's atoms from its place and lies within 3.2 Å of the defect's axis, or else only where no other was found. A landing is the lowest such one that an atom dropped from that side relaxed into, which can lie within the sheet, or any lower one on the paths at over 2.1 Å from the middle on that side, if the way from there has the same top. A barrier is the path's top over that landing, so it leaves out the energy to get away again afterwards. The binding energy is the free atom's and the empty sheet's, less that of the deepest minimum that counts, which needn't lie on the path. A height is over the sheet's middle plane, as that lies about the atom.", "empty_sheet": {"cell": "Mo27S52", "lattice_constant_A": 3.176, "faces_are_alike": true, "widest_straight_channel_radius_to_the_nuclei_A": 1.73, "cell_moment_muB": 0, "gap_between_the_cells_levels_at_Γ_eV": {"r²SCAN+rVV10": 1.19, "HSE06+D3(BJ)": 1.69}, "about": "It was relaxed from the lowest form that an earlier search, in our DFT code, had found from starts near the plain cut. One whose atoms have hopped to other sites could be lower.", "largest_move_as_the_opening_relaxed_A": 0.19}, "free_atom_moment_muB": {"r²SCAN+rVV10": 1.0, "HSE06+D3(BJ)": 1.0, "rev-vdW-DF2": 1.0, "RPBE+D3(0)": 1.0}, "outcome": "In r²SCAN+rVV10 the top lies 2.6 eV under the free atom, so the barrier and any rate are only those of moving between two bound sites, and not of getting free. In r²SCAN+rVV10 the opening holds the atom 3.3 eV more tightly than the perfect sheet's face does, so getting away costs more than passing.", "energies": {"barrier_from_above_eV": {"r²SCAN+rVV10": 2.12, "HSE06+D3(BJ)": 1.64, "rev-vdW-DF2": 2.39, "RPBE+D3(0)": 2.33}, "binding_energy_eV": {"r²SCAN+rVV10": 4.68, "HSE06+D3(BJ)": 4.5, "rev-vdW-DF2": 4.67, "RPBE+D3(0)": 4.12}, "top_over_the_free_atom_eV": {"r²SCAN+rVV10": -2.56, "HSE06+D3(BJ)": -2.87, "rev-vdW-DF2": -2.28, "RPBE+D3(0)": -1.79}, "deepest_minimum_over_half_a_molecule_of_F₂_eV": {"r²SCAN+rVV10": -3.84, "HSE06+D3(BJ)": -3.75, "rev-vdW-DF2": -3.49, "RPBE+D3(0)": -3.14}, "top_over_half_a_molecule_of_F₂_eV": {"r²SCAN+rVV10": -1.72, "HSE06+D3(BJ)": -2.11, "rev-vdW-DF2": -1.1, "RPBE+D3(0)": -0.81}, "deepest_minimum_over_an_adatom_on_the_perfect_sheet_eV": {"r²SCAN+rVV10": -3.3, "HSE06+D3(BJ)": -3.37, "rev-vdW-DF2": -2.94, "RPBE+D3(0)": -2.68}, "top_over_an_adatom_on_the_perfect_sheet_eV": {"r²SCAN+rVV10": -1.18, "HSE06+D3(BJ)": -1.74, "rev-vdW-DF2": -0.55, "RPBE+D3(0)": -0.35}}, "agreement": {"barrier_from_above": "The 4 functionals span 0.75 eV (35% of r²SCAN+rVV10's value), and agree on the sign.", "binding_energy": "The 4 functionals span 0.56 eV (12% of r²SCAN+rVV10's value), and agree on the sign.", "top_over_the_free_atom": "The 4 functionals span 1.08 eV (42% of r²SCAN+rVV10's value), and agree on the sign."}, "the_guest's_vibrations_per_cm": {"about": "Harmonic, and negative where imaginary. The sheet is held still, so the top's lowest, which is taken as the one along the path, can be real. Those under about 100, or 200 for H, are within the noise.", "at_the_landing_from_above": [318, 342, 396], "at_the_top": [-222, 460, 486]}, "what_zero_point_energy_would_add_to_the_barrier_eV": -0.01, "rates": {"about": "Passages a second of an atom at the upper landing, by harmonic transition-state theory with no tunnelling: the prefactor times exp(−barrier/kT). The prefactor has only the guest's own vibrations and zero-point energy, with the sheet held still and soft or imaginary modes taken as at least 50 cm⁻¹, so it's rough, by a factor of ten or more. It leaves out getting away on the far side, and the atom's leaving, pairing or etching the sheet by easier ways.", "at_25_C": {"log10_of_the_prefactor_per_s": 12.7, "log10_of_the_rate_per_s": {"r²SCAN+rVV10": -23.1, "HSE06+D3(BJ)": -15.0, "rev-vdW-DF2": -27.7, "RPBE+D3(0)": -26.7}, "spread_in_decades": 12.7}, "at_400_C": {"log10_of_the_prefactor_per_s": 12.8, "log10_of_the_rate_per_s": {"r²SCAN+rVV10": -3.1, "HSE06+D3(BJ)": 0.5, "rev-vdW-DF2": -5.1, "RPBE+D3(0)": -4.7}, "spread_in_decades": 5.6}}, "landing_from_above": {"height_A": 1.32, "nearest_neighbours_A": {"Mo": [2.17, 2.17, 2.17]}, "moment_in_the_guest's_paw_sphere_muB": 0.0, "guest_bader_charge_e": -0.7, "largest_move_of_a_sheet_atom_A": 0.16, "cell_moment_muB": {"r²SCAN+rVV10": 1.0, "HSE06+D3(BJ)": 1.0, "rev-vdW-DF2": 1.0, "RPBE+D3(0)": 1.0}, "gap_between_the_cells_levels_at_Γ_eV": {"r²SCAN+rVV10": 0.54, "HSE06+D3(BJ)": 1.07}}, "top_of_the_path": {"height_A": 0.0, "nearest_neighbours_A": {"Mo": [2.09, 2.09, 2.09]}, "moment_in_the_guest's_paw_sphere_muB": 0.02, "guest_bader_charge_e": -0.78, "largest_move_of_a_sheet_atom_A": 0.46, "sheet_bonds_opened": ["Mo–Mo from 2.84 to 3.60 Å", "Mo–Mo from 2.84 to 3.64 Å", "Mo–Mo from 2.84 to 3.63 Å"], "cell_moment_muB": {"r²SCAN+rVV10": 1.0, "HSE06+D3(BJ)": 1.0, "rev-vdW-DF2": 1.0, "RPBE+D3(0)": 1.0}, "largest_opposed_moments_in_the_atoms'_spheres_muB": {"r²SCAN+rVV10": [0.98, -1.11], "HSE06+D3(BJ)": [1.09, -1.26], "rev-vdW-DF2": [0.79, -0.85], "RPBE+D3(0)": [0.85, -0.92]}, "gap_between_the_cells_levels_at_Γ_eV": {"r²SCAN+rVV10": 0.7, "HSE06+D3(BJ)": 1.46}, "energy_of_deforming_the_sheet_alone_eV": 2.43}, "path": {"about": "From above to below, in r²SCAN+rVV10 on the quicker settings and the coarser mesh. Energies count from the landing from above, and the images' include the smearing's entropy. Images are only roughly relaxed, on springs, and can lie a few per cent over a saddle. Of two humps in a hop that mirror each other only one was climbed.", "steps": [{"minimum_eV": 0.0, "height_A": 1.32, "nearest_neighbours_A": {"Mo": [2.17, 2.17, 2.17]}}, {"hop": "climbed", "top_eV": 2.09, "images_height_A": [1.32, 0.93, 0.51, 0.0, -0.51, -0.93, -1.34], "images_eV": [0.0, 0.54, 1.64, 2.09, 1.63, 0.55, -0.01], "images_cell_moment_muB": [1.0, 1.0, 1.0, 1.0, 1.0, 1.0, 1.0]}, {"minimum_eV": 0.0, "height_A": -1.32, "nearest_neighbours_A": {"Mo": [2.17, 2.17, 2.17]}}], "crosses_this_far_from_the_axis_A": 0.0}, "structures": {"about": "Cartesian positions in Å, from r²SCAN+rVV10, of the guest and then of 24 of the sheet's atoms about its way.", "cell": [[14.29, 8.25, 0.0], [-14.29, 8.25, 0.0], [0.0, 0.0, 17.0]], "empty": ["Mo 3.12 -1.80 0.00", "Mo 1.42 0.82 0.00", "S 3.05 0.02 1.56", "S 3.05 0.02 -1.56", "Mo 4.72 0.92 0.00", "Mo -1.42 0.82 0.00", "Mo -3.15 3.62 0.00", "S -1.54 2.63 1.56", "S -1.54 2.63 -1.56", "Mo 0.00 3.60 0.00", "S 1.54 2.63 1.56", "S 1.54 2.63 -1.56", "Mo 3.15 3.62 0.00", "Mo -1.56 -4.54 0.00", "Mo -3.12 -1.80 0.00", "S -1.51 -2.65 1.56", "S -1.51 -2.65 -1.56", "Mo 1.56 -4.54 0.00", "Mo 0.00 -1.64 0.00", "S 1.51 -2.65 1.56", "S 1.51 -2.65 -1.56", "Mo -4.72 0.92 0.00", "S -3.05 0.02 1.56", "S -3.05 0.02 -1.56"], "landing_from_above": ["F 0.00 -0.02 1.35", "Mo 3.13 -1.81 0.01", "Mo 1.45 0.91 0.03", "S 3.10 0.02 1.56", "S 3.04 0.02 -1.53", "Mo 4.72 0.92 0.00", "Mo -1.45 0.91 0.03", "Mo -3.15 3.64 0.00", "S -1.57 2.70 1.58", "S -1.53 2.67 -1.56", "Mo 0.00 3.63 0.02", "S 1.57 2.70 1.58", "S 1.53 2.67 -1.56", "Mo 3.15 3.64 0.00", "Mo -1.58 -4.57 0.01", "Mo -3.13 -1.81 0.01", "S -1.57 -2.73 1.59", "S -1.51 -2.68 -1.53", "Mo 1.57 -4.57 0.01", "Mo 0.00 -1.78 0.07", "S 1.57 -2.73 1.59", "S 1.51 -2.68 -1.53", "Mo -4.72 0.92 0.00", "S -3.10 0.02 1.56", "S -3.04 0.03 -1.53"], "top_of_the_path": ["F 0.00 -0.02 0.00", "Mo 3.14 -1.82 0.00", "Mo 1.80 1.05 0.00", "S 3.19 0.00 1.60", "S 3.19 0.00 -1.60", "Mo 4.78 0.90 0.00", "Mo -1.80 1.05 0.00", "Mo -3.17 3.70 0.00", "S -1.60 2.77 1.60", "S -1.60 2.77 -1.60", "Mo 0.00 3.63 0.00", "S 1.60 2.77 1.60", "S 1.60 2.77 -1.60", "Mo 3.17 3.70 0.00", "Mo -1.62 -4.60 0.00", "Mo -3.14 -1.82 0.00", "S -1.60 -2.77 1.60", "S -1.60 -2.77 -1.60", "Mo 1.62 -4.60 0.00", "Mo 0.00 -2.10 0.00", "S 1.60 -2.77 1.60", "S 1.60 -2.77 -1.60", "Mo -4.78 0.90 0.00", "S -3.19 0.00 1.60", "S -3.19 0.00 -1.60"]}, "run_times": ["r²SCAN+rVV10 relaxations of the perfect sheet's unit in VASP, at eight lattice constants (3 atoms): 1,317 s on 8 vCPUs (AMD EPYC).", "r²SCAN+rVV10 relaxation in VASP, with any trials of other spin states, 6 runs (79 to 80 atoms): 744 to 8,083 s each on 32 vCPUs (AMD EPYC, Intel Xeon).", "a search for resting places and paths, by the learned potential PET-MAD-S 1.6 (80 atoms): 791 s on 8 vCPUs (Intel Xeon).", "r²SCAN+rVV10 relaxation of one image across its path, in VASP, 5 runs (80 atoms): 2,130 to 6,875 s each on 16 vCPUs (AMD EPYC, Intel Xeon).", "r²SCAN+rVV10 search for a saddle in VASP, with the guest's vibrations and any trials of other spin states there (80 atoms): 7,281 s on 32 vCPUs (Intel Xeon).", "single points in VASP, with any trials of other spin states, by r²SCAN+rVV10, rev-vdW-DF2, RPBE+D3(0), 3 runs (79 to 80 atoms): 5,588 to 18,814 s each on 16 vCPUs (AMD EPYC).", "single points in VASP, with any trials of other spin states, by r²SCAN+rVV10, HSE06+D3(BJ), 3 runs (79 to 80 atoms): 3,960 to 11,062 s each on 32 vCPUs (AMD EPYC, Intel Xeon).", "single points in VASP, with any trials of other spin states, by r²SCAN+rVV10 (79 atoms): 12,065 s on 16 vCPUs (Intel Xeon).", "the guest's vibrations by finite differences, in r²SCAN+rVV10, in VASP (80 atoms): 2,459 s on 16 vCPUs (AMD EPYC).", "single points in VASP, with any trials of other spin states, by r²SCAN+rVV10, rev-vdW-DF2, RPBE+D3(0), 2 runs (1 to 2 atoms): 297 to 1,004 s each on 8 vCPUs (AMD EPYC, Intel Xeon).", "single points in VASP, with any trials of other spin states, by r²SCAN+rVV10, HSE06+D3(BJ), 2 runs (1 to 2 atoms): 240 to 512 s each on 8 vCPUs (AMD EPYC, Intel Xeon).", "single points in VASP, with any trials of other spin states, by r²SCAN+rVV10 (1 atoms): 207 s on 8 vCPUs (AMD EPYC).", "r²SCAN+rVV10 relaxation in VASP, with any trials of other spin states (2 atoms): 161 s on 8 vCPUs (Intel Xeon)."]}